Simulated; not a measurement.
{"formula": "In3Te", "space_group": "Imma", "property": "electric field gradients and quadrupole couplings", "method": {"name": "r²SCAN+rVV10", "program": "dft", "known_error": "In our tests on 74 crystals, 83 quadrupole couplings of various elements lay typically 10% from the measured ones, and within 25% four times in five, though small ones can be far off."}, "notes": ["The gradients are for atoms at rest. Vzz is the tensor's principal value of largest size. A coupling is the size of eQVzz/h, for the isotope's tabulated quadrupole moment Q (Stone, IAEA, INDC(NDS)-0833, 2021). A site's number counts its element's sites in the structure's order.", "Spin–orbit coupling is left out, which can move the gradients at and beside In and Te. In our tests it moved some heavy elements' by next to nothing, and Bi's in Bi₂Se₃ by over half."], "caution": "Some of these results are doubtful; see the notes after them.", "structure": {"cell": {"a": 8.324, "b": 8.37, "c": 6.52}, "sites": [["In", "4e", 0, 0.25, 0.0958], ["In", "8g", 0.25, 0.0135, 0.25], ["Te", "4e", 0, 0.25, 0.6383]], "relaxed_in": "r²SCAN+rVV10", "starting_structure": "a calculated one from the Alexandria database"}, "values": {"sites": {"In1": {"Vzz_1e21_V_per_m2": 6.26, "asymmetry": 0.25, "Vzz_axis": "along c (towards a neighbouring Te)", "isotope": "115In", "quadrupole_coupling_size_MHz": 117, "highest_NQR_line_MHz": 19.4}, "In2": {"Vzz_1e21_V_per_m2": -9.38, "asymmetry": 0.68, "Vzz_axis": "at 46° to its shortest bond (to In)", "isotope": "115In", "quadrupole_coupling_size_MHz": 175, "highest_NQR_line_MHz": 28.1}, "Te": {"Vzz_1e21_V_per_m2": -5.0, "asymmetry": 0.5}}}, "ground_state": {"method": "r²SCAN+rVV10", "program": "dft", "energy_above_hull_meV_per_atom": 54, "magnetic_order": "none"}, "notes_on_the_results": {"notes": ["By Löwdin's projections, In1's p orbital along the axis of Vzz holds 0.50 electrons, and the two across it 0.61 each on average; In2's p orbital along the axis of Vzz holds 0.64 electrons, and the two across it 0.51 each on average. These counts move charge from anions to cations, so they compare only between sites with like neighbours, and to about 0.03 electron. In our tests an imbalance of under 0.2 electron followed the gradient poorly.", "At Te, a coarser mesh of k-points may change the gradient by up to a quarter, or by 0.04 × 10²¹ V/m² where it is small.", "The remaining notes are on the crystal's structure and ground state.", "The crystal's relaxation moved far from the starting structure.", "The crystal's relaxation began in space group Pnma with 16 atoms in the primitive cell, and ended within 0.03 Å of the higher symmetry of space group Imma."]}, "run_times": {"this_property": ["r²SCAN+rVV10 single point with electric field gradients, 2 runs (8 atoms): 12 s (864 k-points) and 24 s (2,048 k-points) on 16 vCPUs (AMD EPYC).", "r²SCAN+rVV10 single point (8 atoms, 360 k-points): 31 s on 4 vCPUs (AMD EPYC).", "Together these used 12 vCPU-minutes."]}}